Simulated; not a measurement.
{"what": "The passage of one Ir atom through monolayer 1H-MoS₂ with three empty S columns about one ring.", "series": ["Metals through monolayer 1H-MoS₂ with three empty S columns about one ring (the metal changes)", "Ir through openings in monolayer 1H-MoS₂ (the opening changes)"], "method": "Plane-wave PAW DFT in our DFT code, with a smooth cutoff about 570 eV, Gaussian smearing of 0.01 eV, a dipole correction and a search for lower electronic states at each minimum and top. Structures, and every value that names no other method, are from r²SCAN+rVV10 on Γ alone, at its own lattice constant. The values of HSE06+rVV10, rev-vdW-DF2, RPBE are single points at those structures, and not their own minima or saddles. HSE06's rVV10 has our DFT code's own fitted damping. RPBE has no dispersion. Each value under energies includes the change that r²SCAN+rVV10 gave on a Γ-centred 3×3 k-mesh. The periodic cell is neutral, with one guest, and the sheet free-standing, with no substrate, metal film or field. Energies are static, with no zero-point or thermal terms, and with collinear spin and no spin–orbit coupling.", "search": "The learned potential PET-MAD-S 1.6 proposed the structures: it dropped the atom on up to ten spots of each face (or of one, where they're alike) and put it at 16 random places in the sheet, all within 2.4 Å of the defect's middle, and relaxed 8 ways through, of which 2 had their minima relaxed in DFT. The minima and tops given here were then relaxed in r²SCAN+rVV10, with every atom free and the cell fixed, the tops by a climbing elastic band. The atom was also dropped into the widest channel in r²SCAN+rVV10 itself. The path is the lowest over all those hops, which may be joined through copies by symmetry. Hops that looked far lower than the highest weren't climbed. No search was made for a path on which one of the sheet's atoms goes on in the guest's place, so a lower route may exist. Bands were split at their relaxed dips, which then count as stops. The landings and the path were chosen on the coarser k-mesh. In choosing the deepest minimum, one more within 0.15 eV of the lowest was also compared on the finer one.", "lab_check": "The barriers are unchecked, as we found no measured one for a metal's passage through a known opening. Against related measurements, mostly on supported sheets or bulk crystals, r²SCAN+rVV10 missed two of our marks. Taking a top under the free atom's energy plus 0.3 eV as passable, it gave 4 of 5 reported outcomes (3 of them inferred with DFT's help), but not the only one that was blocked, Au at bilayer silica. For K on graphene it gave a binding 46% (0.46 eV) stronger, and a height just over 7% lower, than those on graphite, against marks of 25% and 7%. It met our marks on 6 bond lengths in graphene's holes (1.2% off on average; 4 are EXAFS fits of N-doped carbon powders) and on adatoms' sites and magnetism (5 of 6 right, but not Co's site).", "known_errors": "The search can miss a lower path or minimum. A second one, with other random starts and twice the effort, moved 5 of 58 random cases' barriers by over 0.1 eV: one down by 0.4 eV (53%), and four up by 8 to 14%. Another learned potential led DFT to a barrier over 0.1 eV lower in 2 of 27 (by 4 to 5%), and to such a deeper minimum in 1 of 28 (by 7% of its binding). Cells about twice as large moved 10 barriers by 0.05 eV on average (1.5% of their mean, but 45% of the smallest), and their binding energies by up to 7%, though the cases that depend most on the k-mesh weren't among them. In 4 cases VASP, on the same structures, differed by up to 0.02 eV in the barrier (at most 8%) and up to 0.13 eV in the binding energy (29% of that one).", "definitions": "A minimum counts if the guest has pulled none of the sheet's atoms from its place and lies within 3.2 Å of the defect's axis, or else only where no other was found. A landing is the lowest such one that an atom dropped from that side relaxed into, which can lie within the sheet, or at which the proposed paths stopped at over 2.1 Å from the middle on that side, if the way from there has the same top. A barrier is the path's top over that landing, so it leaves out the energy to get away again afterwards. The binding energy is the free atom's and the empty sheet's, less that of the deepest minimum that counts, which needn't lie on the path. A height is over the sheet's middle plane, as that lies about the atom. The solid metal is fcc Ir. Where the atom slides on from such a landing, over humps of under 0.1 eV, to a minimum that still lies over 0.2 Å on its side, that is the landing instead.", "empty_sheet": {"cell": "Mo27S48", "unstrained_lattice_constant_A": 3.172, "faces_are_alike": true, "widest_straight_channel_radius_to_the_nuclei_A": 1.84, "cell_moment_muB": {"r²SCAN+rVV10": 2.0, "HSE06+rVV10": 2.0, "rev-vdW-DF2": 0.0, "RPBE": 2.0}, "highest_filled_and_lowest_empty_level_from_the_upper_vacuum_eV": {"r²SCAN+rVV10": [-5.76, -5.4], "HSE06+rVV10": [-6.04, -5.14]}, "about": "This is the lowest form that was found from starts near the plain cut. One whose atoms have hopped to other sites could be lower.", "largest_move_as_the_opening_relaxed_A": 0.34}, "free_atom_moment_muB": {"r²SCAN+rVV10": 3.0, "HSE06+rVV10": 3.0, "rev-vdW-DF2": 3.0, "RPBE": 3.0}, "outcome": "From above the atom can stop at a height of 1.4 Å, but a way that never rises more than 0.1 eV above that leads on to a minimum that is 0.11 eV lower, in r²SCAN+rVV10 on the coarser k-mesh. So that minimum is taken as the landing. In r²SCAN+rVV10 the opening holds the atom 3.8 eV more tightly than the perfect sheet does, so getting away costs more than passing.", "energies": {"barrier_from_above_eV": {"r²SCAN+rVV10": 0.58, "HSE06+rVV10": 0.62, "rev-vdW-DF2": 0.46, "RPBE": 0.62}, "binding_energy_eV": {"r²SCAN+rVV10": 7.0, "HSE06+rVV10": 6.73, "rev-vdW-DF2": 7.34, "RPBE": 5.89}, "top_over_the_free_atom_eV": {"r²SCAN+rVV10": -6.43, "HSE06+rVV10": -6.11, "rev-vdW-DF2": -6.88, "RPBE": -5.26}, "deepest_minimum_over_the_solid_metal_eV": {"r²SCAN+rVV10": 0.58}, "top_over_the_solid_metal_eV": {"r²SCAN+rVV10": 1.16}, "deepest_minimum_over_an_adatom_on_the_perfect_sheet_eV": {"r²SCAN+rVV10": -3.8, "HSE06+rVV10": -3.7, "rev-vdW-DF2": -3.88, "RPBE": -3.44}, "top_over_an_adatom_on_the_perfect_sheet_eV": {"r²SCAN+rVV10": -3.23, "HSE06+rVV10": -3.08, "rev-vdW-DF2": -3.42, "RPBE": -2.82}}, "agreement": {"barrier_from_above": "The 4 functionals span 0.16 eV (28% of r²SCAN+rVV10's value), and agree on the sign.", "binding_energy": "The 4 functionals span 1.45 eV (21% of r²SCAN+rVV10's value), and agree on the sign.", "top_over_the_free_atom": "The 4 functionals span 1.62 eV (25% of r²SCAN+rVV10's value), and agree on the sign."}, "rates": {"about": "log₁₀ of the passages a second of an atom at the upper landing, by Arrhenius's law with an assumed, and not calculated, attempt frequency of 10¹³ per second. It leaves out getting away on the far side, and the atom's leaving by easier ways.", "at_100_C": {"r²SCAN+rVV10": 5.2, "HSE06+rVV10": 4.6, "rev-vdW-DF2": 6.8, "RPBE": 4.6, "spread_in_decades": 2.2}, "at_400_C": {"r²SCAN+rVV10": 8.7, "HSE06+rVV10": 8.4, "rev-vdW-DF2": 9.6, "RPBE": 8.4, "spread_in_decades": 1.2}}, "landing_from_above": {"height_A": 0.68, "nearest_neighbours_A": {"Mo": [2.34, 2.36, 2.43, 3.04]}, "guest_hirshfeld_moment_muB": 0.08, "guest_bader_charge_e": -0.75, "sheet_bonds_opened": ["Mo–Mo from 2.81 to 3.94 Å", "Mo–Mo from 2.84 to 4.02 Å"], "largest_move_of_a_sheet_atom_A": 1.03, "cell_moment_muB": {"r²SCAN+rVV10": 1.0, "HSE06+rVV10": 1.0, "rev-vdW-DF2": 1.0, "RPBE": 1.0}, "highest_filled_and_lowest_empty_level_from_the_upper_vacuum_eV": {"r²SCAN+rVV10": [-5.83, -5.42], "HSE06+rVV10": [-6.11, -5.37]}}, "top_of_the_path": {"height_A": -0.0, "nearest_neighbours_A": {"Mo": [2.31, 2.31, 2.34, 3.03]}, "guest_hirshfeld_moment_muB": 0.03, "guest_bader_charge_e": -0.78, "sheet_bonds_opened": ["Mo–Mo from 2.81 to 4.00 Å", "Mo–Mo from 2.84 to 4.30 Å"], "largest_move_of_a_sheet_atom_A": 1.17, "cell_moment_muB": {"r²SCAN+rVV10": 1.0, "HSE06+rVV10": 1.0, "rev-vdW-DF2": 1.0, "RPBE": 1.0}, "highest_filled_and_lowest_empty_level_from_the_upper_vacuum_eV": {"r²SCAN+rVV10": [-5.79, -5.62], "HSE06+rVV10": [-6.05, -5.57]}, "energy_of_bending_the_sheet_alone_eV": 1.59}, "path": {"about": "From above to below, in r²SCAN+rVV10, without the finer mesh. Energies count from the landing from above, and the images' include the smearing's entropy.", "steps": [{"minimum_eV": 0.0, "height_A": 0.68, "nearest_neighbours_A": {"Mo": [2.34, 2.36, 2.43, 3.04]}}, {"hop": "climbed", "top_eV": 0.52, "images_height_A": [0.68, 0.59, 0.34, -0.0, -0.32, -0.56, -0.68], "images_eV": [0.0, 0.08, 0.31, 0.52, 0.32, 0.1, 0.0], "images_cell_moment_muB": [1.0, 1.0, 1.0, 1.0, 1.0, 1.0, 1.0]}, {"minimum_eV": 0.0, "height_A": -0.68, "nearest_neighbours_A": {"Mo": [2.34, 2.36, 2.43, 3.04]}}], "crosses_this_far_from_the_axis_A": 1.5}, "structures": {"about": "Cartesian positions in Å, from r²SCAN+rVV10, of the guest and of 24 of the sheet's atoms about its way.", "cell": [[14.276, 8.242, 0.0], [-14.276, 8.242, 0.0], [0.0, 0.0, 17.0]], "empty": ["Mo 3.05 1.74 0.00", "S -3.13 3.54 1.55", "S -3.13 3.54 -1.55", "Mo 0.00 1.65 0.00", "Mo -1.56 4.42 0.00", "S 0.00 3.32 1.59", "S 0.00 3.32 -1.59", "Mo 1.56 4.42 0.00", "S 3.13 3.54 1.55", "S 3.13 3.54 -1.55", "Mo -3.07 -3.56 0.00", "S -1.51 -4.49 1.54", "S -1.51 -4.49 -1.54", "Mo 0.00 -3.51 0.00", "Mo -1.57 -0.68 0.00", "Mo 1.57 -0.68 0.00", "S 2.95 -1.66 1.58", "S 2.95 -1.66 -1.58", "Mo -4.66 -0.88 0.00", "S -2.95 -1.66 1.58", "S -2.95 -1.66 -1.58", "S -4.67 0.93 1.55", "S -4.67 0.93 -1.55", "Mo -3.05 1.74 0.00"], "landing_from_above": ["Ir -1.30 0.54 0.62", "Mo 3.12 1.88 0.05", "S -3.17 3.64 1.60", "S -3.15 3.67 -1.55", "Mo 0.50 1.91 0.06", "Mo -1.55 4.47 0.04", "S 0.16 3.55 1.64", "S 0.09 3.50 -1.58", "Mo 1.66 4.60 0.02", "S 3.22 3.68 1.59", "S 3.20 3.65 -1.53", "Mo -3.16 -3.76 -0.09", "S -1.61 -4.63 1.55", "S -1.56 -4.67 -1.60", "Mo -0.07 -3.71 0.00", "Mo -1.26 -1.58 -0.41", "Mo 1.44 -0.66 0.09", "S 2.87 -1.65 1.61", "S 2.82 -1.61 -1.51", "Mo -4.62 -0.88 -0.06", "S -2.84 -1.84 1.36", "S -3.12 -1.93 -1.77", "S -4.72 0.90 1.55", "S -4.70 0.95 -1.58", "Mo -3.23 1.90 0.03"], "top_of_the_path": ["Ir -1.40 0.53 0.00", "Mo 3.12 1.88 0.00", "S -3.16 3.70 1.59", "S -3.16 3.70 -1.60", "Mo 0.43 1.94 0.00", "Mo -1.56 4.50 0.00", "S 0.11 3.55 1.62", "S 0.11 3.55 -1.62", "Mo 1.67 4.60 0.00", "S 3.21 3.66 1.56", "S 3.21 3.66 -1.56", "Mo -3.17 -3.80 0.00", "S -1.63 -4.73 1.60", "S -1.63 -4.73 -1.60", "Mo -0.13 -3.86 0.00", "Mo -1.10 -1.76 0.00", "Mo 1.46 -0.47 0.00", "S 2.81 -1.58 1.56", "S 2.81 -1.58 -1.56", "Mo -4.56 -0.88 0.00", "S -2.89 -1.93 1.56", "S -2.89 -1.93 -1.56", "S -4.69 0.92 1.57", "S -4.69 0.92 -1.57", "Mo -3.25 1.97 0.00"]}, "run_times": ["relaxation with r²SCAN+rVV10 in our DFT code (3 atoms): 6 s on 8 vCPUs (AMD EPYC).", "starting structures, relaxed by the learned potential PET-MAD-S 1.6 (75 atoms): 55 s on 4 vCPUs (AMD EPYC).", "r²SCAN+rVV10 relaxations in our DFT code, with searches for lower electronic states, 25 runs (75 to 76 atoms): 356 to 1,676 s each on 16 vCPUs (AMD EPYC).", "a search for resting places and paths, by the learned potential PET-MAD-S 1.6 (76 atoms): 1,073 s on 8 vCPUs (AMD EPYC).", "r²SCAN+rVV10 climbing elastic band in our DFT code, with a search for lower electronic states at its top, 5 runs (76 atoms): 2,262 to 5,050 s each on 16 vCPUs (AMD EPYC).", "single points in our DFT code, with searches for lower electronic states, by r²SCAN+rVV10, rev-vdW-DF2, RPBE, 5 runs (1 to 76 atoms): 139 to 1,864 s each on 16 vCPUs (AMD EPYC).", "HSE06+rVV10 single point in our DFT code, started from r²SCAN+rVV10's, with searches for lower electronic states, 4 runs (1 to 76 atoms): 32 to 80 s each on one H200.", "single points in our DFT code, with searches for lower electronic states, by r²SCAN+rVV10 (75 atoms): 1,551 s on 16 vCPUs (AMD EPYC).", "r²SCAN+rVV10 relaxation of the solid metal in our DFT code (1 atoms): 9 s on 8 vCPUs (AMD EPYC)."]}